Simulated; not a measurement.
{"material": "amorphous Ta₉₃Pb₇ oxide", "family": "optical oxide films and glasses", "design": {"base": "Ta", "second": "Pb", "second_percent": 7, "third": null, "third_percent": 0, "fourth": null, "fourth_percent": 0}, "nominal_atomic_percent": {"O": 70.54, "Pb": 2.06, "Ta": 27.39}, "method": "One cell of this glass, which learned potentials quenched from the melt and DFT then relaxed. One cell's values scatter about the glass's. Springs kept the hot anions from pairing. So fast a quench leaves more disorder than a real glass has, and the composition may really crystallise or unmix. VASP then calculated the cells in r²SCAN+rVV10 at one k-point, without spin. A cell counts as relaxed if no force is over 0.15 eV/Å. A learned potential proposes how the ions follow a strain or a field, and directions in which it slides are pinned. That can leave one cell's modulus a fifth too high. The moduli are Voigt's averages, an upper bound. Neighbours are counted within 1.32 times the cation's usual distance to its three nearest anions, and their means are over the cations. The mean bond length averages each kind of bond's median. The formation energy is from the elements' crystals and molecules, whose runs had their own cutoff and k-meshes, with no correction. The electrons' responses are plain r²SCAN's. The spectrum is of independent electrons on a finer mesh, with the empty bands raised by HSE06's shift. Tauc's line is fitted where α is 30,000 to 200,000 per cm, and no gap is given where it ends well below the cells' lowest transitions. The index is at 633 nm, from ε∞ in a finite field, with that spectrum's dispersion.", "check_against_measurements": {"summary": "Against measurements on dense films and bulk glasses of oxides and oxynitrides, this method's mean error, and its root-mean-square error in a change, were: density 1% low and 5% (45 cases); Young's modulus 18% low and 21% (29 cases); index 1% high and 3% (34 cases); dielectric constant κ 3% low and 37% (76 cases); Tauc gap 13% low and 23% (31 cases, and 1 with no value). Over amorphous materials of all sorts, they were 1% high and 2% for 50 bond lengths, and 1% high and 13% for 53 coordination numbers. No formation energy or thermal conductivity was compared.", "properties": {"density": {"bar": "met", "least_change_taken_as_resolved": "12%"}, "Young's modulus": {"bar": "missed, with an error in a change of 21% (23% among films), against a bar of 11% and 64% for predicting no change", "least_change_taken_as_resolved": "26%"}, "refractive index": {"bar": "missed, with an error in a change of 4.1% among films, against a bar of 3.5% and 19% for predicting no change", "least_change_taken_as_resolved": "7%"}, "dielectric constant κ": {"bar": "missed, with an error in a change of 37% (45% among films), against a bar of 15% and 90% for predicting no change", "least_change_taken_as_resolved": "57%"}, "Tauc gap": {"bar": "missed, with an error in a change of 23%, against a bar of 9% and 39% for predicting no change", "least_change_taken_as_resolved": "26%"}, "mean bond length": {"bar": "missed, with an error in a change of 2.7% among films, against a bar of 2% and 22% for predicting no change", "least_change_taken_as_resolved": "4%"}, "mean coordination number": {"bar": "missed, with an error in a change of 13% (15% among films), against a bar of 10% and 69% for predicting no change", "least_change_taken_as_resolved": "17%"}}}, "atoms_in_the_cell": {"O": 72, "Pb": 2, "Ta": 28}, "density_g_per_cm3": 7.384, "youngs_modulus_gpa": 85.507, "mean_coordination": 5.667, "mean_bond_length_angstrom": 2.012, "formation_energy_ev_per_atom": -2.955, "static_dielectric_constant": 19.189, "refractive_index": 2.091, "tauc_gap_ev": 4.604, "bulk_modulus_gpa": 57.32, "shear_modulus_gpa": 34.165, "electronic_dielectric_constant": 4.187, "hse06_gap_between_levels_at_gamma_ev": 4.589, "failures": [], "structure_from_the_learned_potential": {"cubic_cell_side_angstrom": 11.502, "positions_angstrom": {"O": [[7.462, 3.409, 6.071], [8.398, 0.81, 1.041], [6.601, 3.431, 1.162], [10.337, 10.149, 0.744], [8.676, 8.277, 9.621], [8.708, 10.165, 7.855], [0.395, 6.731, 5.757], [5.262, 2.596, 10.71], [9.877, 7.285, 0.578], [9.399, 5.536, 10.033], [9.205, 3.252, 2.217], [1.832, 7.528, 9.375], [1.729, 1.984, 5.076], [1.363, 0.329, 10.795], [4.769, 7.039, 2.408], [9.43, 0.175, 9.954], [11.424, 3.535, 9.606], [7.873, 6.976, 7.549], [6.63, 3.009, 3.759], [7.14, 7.983, 0.368], [0.496, 7.092, 2.379], [9.339, 2.135, 8.242], [9.079, 8.454, 5.706], [7.814, 6.02, 4.989], [0.471, 4.24, 1.113], [2.321, 4.949, 2.797], [7.265, 7.838, 3.04], [2.529, 6.639, 0.399], [0.761, 10.71, 5.18], [4.125, 3.516, 5.266], [0.463, 10.719, 8.413], [1.125, 11.235, 2.22], [2.208, 7.476, 4.065], [3.967, 2.672, 2.938], [5.58, 0.402, 4.424], [1.742, 8.769, 6.781], [4.422, 9.347, 3.019], [7.92, 0.738, 6.439], [4.399, 8.612, 0.179], [11.218, 1.653, 0.801], [5.753, 5.295, 7.071], [5.432, 1.751, 6.793], [1.502, 2.225, 2.615], [10.192, 6.284, 3.876], [4.277, 4.51, 1.033], [6.555, 3.593, 8.865], [1.141, 8.935, 0.422], [2.979, 11.251, 7.172], [8.596, 3.111, 10.632], [2.34, 4.53, 10.354], [9.28, 4.724, 7.525], [8.045, 1.006, 3.893], [10.819, 1.444, 3.562], [0.148, 4.139, 3.859], [3.001, 9.987, 9.885], [3.979, 0.968, 9.276], [3.676, 3.675, 8.01], [4.071, 9.025, 5.491], [6.694, 0.838, 8.978], [6.088, 10.33, 1.733], [6.932, 5.649, 10.858], [2.725, 2.654, 0.457], [10.864, 7.7, 7.99], [1.041, 5.114, 7.803], [3.649, 0.435, 1.263], [4.741, 6.164, 4.873], [1.586, 1.881, 8.453], [2.177, 4.964, 5.241], [5.866, 1.234, 1.903], [3.08, 6.516, 7.165], [9.992, 8.802, 3.012], [3.022, 11.255, 4.069]], "Pb": [[6.28, 5.298, 3.133], [5.059, 10.908, 10.595]], "Ta": [[1.769, 0.999, 0.944], [5.099, 2.261, 8.532], [8.453, 6.964, 10.843], [8.886, 7.6, 4.064], [9.69, 3.81, 9.126], [9.937, 0.334, 0.191], [3.981, 7.721, 4.094], [1.196, 7.111, 7.523], [4.001, 5.082, 6.412], [0.71, 6.042, 4.065], [6.786, 1.755, 5.338], [7.663, 2.041, 2.439], [5.797, 8.479, 1.571], [4.711, 11.288, 2.933], [7.616, 5.213, 6.656], [6.868, 3.802, 10.751], [8.376, 0.509, 8.27], [0.94, 0.619, 3.957], [2.547, 10.163, 5.802], [2.56, 8.346, 10.894], [11.088, 3.096, 2.378], [4.607, 2.607, 1.159], [2.588, 3.411, 4.13], [2.368, 4.848, 0.812], [1.724, 3.735, 8.828], [9.148, 8.341, 7.665], [1.933, 0.016, 8.886], [11.039, 8.41, 1.48]]}}, "structure_relaxed_by_dft": {"cubic_cell_side_angstrom": 11.426, "positions_angstrom": {"O": [[7.248, 3.551, 5.879], [8.58, 0.814, 0.935], [6.598, 3.396, 1.03], [10.235, 9.949, 0.597], [8.8, 8.403, 9.662], [8.56, 10.195, 7.74], [0.408, 6.596, 5.767], [5.141, 2.688, 10.565], [9.768, 7.185, 0.73], [9.488, 5.605, 9.942], [9.081, 3.284, 2.202], [1.843, 7.441, 9.37], [1.703, 1.922, 5.102], [0.936, 0.262, 10.778], [4.825, 6.988, 2.413], [9.432, 0.21, 9.777], [0.01, 3.456, 9.753], [7.804, 7.04, 7.616], [6.508, 2.943, 3.548], [7.093, 7.957, 0.321], [0.525, 6.976, 2.39], [9.418, 2.213, 8.14], [9.117, 8.463, 5.719], [7.733, 6.165, 5.033], [0.46, 4.277, 1.151], [2.34, 4.8, 2.843], [7.278, 7.939, 3.013], [2.501, 6.576, 0.482], [0.695, 10.574, 5.185], [4.251, 3.441, 5.109], [0.401, 10.612, 8.28], [0.977, 11.129, 2.217], [2.222, 7.354, 4.091], [3.903, 2.196, 2.873], [5.513, 0.397, 4.333], [1.761, 8.642, 6.768], [4.301, 9.302, 2.935], [7.887, 0.928, 6.322], [4.4, 8.543, 0.159], [11.143, 1.734, 0.861], [5.67, 5.396, 7.122], [5.368, 1.683, 6.692], [1.456, 2.151, 2.616], [10.113, 6.266, 3.863], [4.259, 4.449, 1.233], [6.476, 3.59, 8.688], [1.194, 8.883, 0.531], [2.908, 11.156, 7.172], [8.569, 3.196, 10.454], [2.472, 4.516, 10.302], [9.185, 4.757, 7.464], [7.943, 1.0, 3.775], [10.678, 1.466, 3.602], [0.106, 4.079, 3.884], [2.879, 9.967, 9.897], [3.912, 0.933, 9.24], [3.628, 3.585, 7.887], [4.087, 8.987, 5.465], [6.685, 0.927, 8.908], [6.047, 10.307, 1.778], [6.945, 5.678, 10.64], [2.674, 2.599, 0.456], [10.8, 7.676, 7.979], [0.851, 5.03, 7.865], [3.525, 0.223, 1.072], [4.729, 6.094, 4.838], [1.542, 1.849, 8.479], [2.2, 4.782, 5.26], [5.834, 1.179, 1.664], [3.006, 6.344, 7.169], [10.061, 8.838, 3.091], [2.914, 11.149, 4.042]], "Pb": [[6.355, 5.225, 3.12], [5.039, 10.78, 10.557]], "Ta": [[1.701, 0.943, 0.952], [5.052, 2.188, 8.44], [8.479, 6.997, 10.769], [8.875, 7.628, 4.085], [9.769, 3.871, 9.065], [10.12, 0.254, 0.023], [3.987, 7.677, 4.076], [1.154, 7.027, 7.539], [3.983, 4.999, 6.357], [0.72, 5.932, 4.065], [6.663, 1.825, 5.184], [7.636, 1.93, 2.233], [5.835, 8.448, 1.619], [4.586, 11.276, 2.855], [7.522, 5.263, 6.663], [6.821, 3.843, 10.555], [8.355, 0.629, 8.131], [0.854, 0.573, 3.984], [2.511, 10.063, 5.784], [2.575, 8.268, 10.892], [10.941, 3.059, 2.389], [4.587, 2.605, 1.081], [2.634, 3.25, 4.101], [2.3, 4.781, 0.841], [1.728, 3.704, 8.826], [9.095, 8.38, 7.677], [1.84, 11.4, 8.873], [11.0, 8.35, 1.536]]}}, "run_times": ["melt and quench on the learned potential PET-MAD-S 1.6 (with VASP's single points, to correct its pressure), 6 runs (102 atoms): 3,598 to 12,941 s each on 4 vCPUs (AMD EPYC, Intel Xeon).", "r²SCAN+rVV10 relaxation in VASP, 6 runs (102 atoms): 1,258 to 2,185 s each on 16 vCPUs (AMD EPYC).", "r²SCAN response to a field in VASP, 4 runs (102 atoms): 3,271 to 7,019 s each on 16 vCPUs (AMD EPYC).", "r²SCAN+rVV10 force constants in VASP, 4 runs (102 atoms): 720 to 1,387 s each on 16 vCPUs (AMD EPYC, Intel Xeon).", "r²SCAN+rVV10 elastic constants in VASP, 6 runs (102 atoms): 1,042 to 2,281 s each on 16 vCPUs (AMD EPYC, Intel Xeon).", "HSE06 levels in VASP, 4 runs (102 atoms): 291 to 433 s each on 16 vCPUs (AMD EPYC, Intel Xeon).", "r²SCAN optical spectrum in VASP, 4 runs (102 atoms): 731 to 961 s each on 16 vCPUs (AMD EPYC, Intel Xeon)."]}